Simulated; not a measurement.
{"formula": "CaSb", "space_group": "P-62m", "property": "electric field gradients and quadrupole couplings", "method": {"name": "r²SCAN+rVV10", "program": "dft", "known_error": "In our tests on 74 crystals, 83 quadrupole couplings of various elements lay typically 10% from the measured ones, and within 25% four times in five, though small ones can be far off."}, "notes": ["The gradients are for atoms at rest. Vzz is the tensor's principal value of largest size. A coupling is the size of eQVzz/h, for the isotope's tabulated quadrupole moment Q (Stone, IAEA, INDC(NDS)-0833, 2021). A site's number counts its element's sites in the structure's order.", "Spin–orbit coupling is left out, which can move the gradients at and beside Sb. In our tests it moved some heavy elements' by next to nothing, and Bi's in Bi₂Se₃ by over half."], "caution": "Some of these results are doubtful; see the notes after them.", "structure": {"cell": {"a": 8.354, "c": 6.381}, "sites": [["Ca", "3f", 0.3252, 0, 0], ["Ca", "3g", 0.6552, 0, 0.5], ["Sb", "2e", 0, 0, 0.2723], ["Sb", "4h", "1/3", "2/3", 0.2391]], "relaxed_in": "r²SCAN+rVV10", "starting_structure": "a guess, made by putting other elements into another crystal's structure, and relaxing or resizing it with learned potentials"}, "values": {"sites": {"Ca1": {"Vzz_1e21_V_per_m2": -0.61, "asymmetry": 0.27, "isotope": "43Ca", "quadrupole_coupling_size_MHz": 0.599, "highest_NQR_line_MHz": 0.128}, "Ca2": {"Vzz_1e21_V_per_m2": -0.59, "asymmetry": 0.8, "isotope": "43Ca", "quadrupole_coupling_size_MHz": 0.579, "highest_NQR_line_MHz": 0.115}, "Sb1": {"Vzz_1e21_V_per_m2": 46.6, "asymmetry": 0.0, "Vzz_axis": "along c (towards a neighbouring Sb)", "isotope": "121Sb", "quadrupole_coupling_size_MHz": 612, "highest_NQR_line_MHz": 184}, "Sb2": {"Vzz_1e21_V_per_m2": 45.1, "asymmetry": 0.0, "Vzz_axis": "along c (towards a neighbouring Sb)", "isotope": "121Sb", "quadrupole_coupling_size_MHz": 592, "highest_NQR_line_MHz": 178}}}, "ground_state": {"method": "r²SCAN+rVV10", "program": "dft", "energy_above_hull_meV_per_atom": 0, "magnetic_order": "none"}, "notes_on_the_results": {"notes": ["By Löwdin's projections, Sb1's p orbital along the axis of Vzz holds 0.95 electrons, and the two across it 1.51 each on average; Sb2's p orbital along the axis of Vzz holds 0.98 electrons, and the two across it 1.50 each on average. These counts move charge from anions to cations, so they compare only between sites with like neighbours, and to about 0.03 electron. In our tests such counts followed large changes of a gradient, but not always those of about 10%.", "At Ca1 and Ca2, a coarser mesh of k-points may change the gradient by up to a quarter, or by 0.04 × 10²¹ V/m² where it is small.", "Where the asymmetry is near 1, Vzz's sign and axis say little."]}, "run_times": {"this_property": ["r²SCAN+rVV10 single point with electric field gradients (12 atoms, 640 k-points): 19 s on 16 vCPUs (AMD EPYC).", "r²SCAN+rVV10 single point with electric field gradients (12 atoms, 288 k-points): 42 s on 4 vCPUs (AMD EPYC).", "r²SCAN+rVV10 single point (12 atoms, 288 k-points): 61 s on 4 vCPUs (AMD EPYC).", "Together these used 12 vCPU-minutes."]}}